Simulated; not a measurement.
{"formula": "Ga2TeSe2", "space_group": "Cc", "property": "orbital make-up of the electronic states", "method": {"name": "r²SCAN+rVV10, with Löwdin's projections of the states", "program": "our DFT code", "known_error": "In our tests on 61 crystals, our DFT code and VASP agreed within 0.05 eV on a centre and 1 point on a share nine times in ten, but another choice of orbitals often changes a share by 10 to 60% of itself, and typically moves a centre by 0.1 eV, or by 0.3 for an early metal's d and 0.7 for a metal's p."}, "notes": ["Our DFT code projects the states on free atoms' orbitals, made orthogonal by Löwdin's method, and our own script averages over energy, so counts and shares are approximate.", "A shell's centre is the mean energy of the middle 80% of its filled states, over all its element's atoms, and its marks are the means around their 10% and 90% points. Its count includes its share of the bonds, so a formally empty shell has one too.", "Energies are from the valence-band top, and states are counted down to −17 eV. A shell may have gaps between its marks, so its centre is a mean and needn't be a level. Weight in a distant band can pull a mark far out, and the centre too.", "The shares of the highest filled and the lowest empty state are means over any states that are degenerate with them. Those within 0.3 eV can differ, since a flatter band nearby can outweigh that state.", "The rest of the states lies in shells that aren't named, such as most elements' outer s, or in no orbital, as between the atoms.", "These states are calculated without spin–orbit coupling, which would split Se 4p and Te 5p.", "The remaining notes are on the crystal's structure and ground state.", "The gap in r²SCAN+rVV10 is typically 20 to 30% too narrow, by our tests.", "With spin–orbit coupling a gap in r²SCAN+rVV10 is usually too narrow, so it needn't be nearer the real one than the gap without."], "caution": "The crystal's structure or ground state is in some doubt; see the notes after the results.", "values": {"filled_shells": {"Ga 4s": {"electrons_per_atom": 1.1, "centre_eV": -7.2, "lower_mark_eV": -13.1, "upper_mark_eV": -4.3}, "Ga 4p": {"electrons_per_atom": 1.8, "centre_eV": null, "lower_mark_eV": null, "upper_mark_eV": -1.7}, "Te 5s": {"electrons_per_atom": 1.7, "centre_eV": -11.01, "lower_mark_eV": -12.2, "upper_mark_eV": -5.6}, "Te 5p": {"electrons_per_atom": 4.1, "centre_eV": -2.7, "lower_mark_eV": -6.0, "upper_mark_eV": -0.9}, "Se 4p": {"electrons_per_atom": 4.4, "centre_eV": -2.67, "lower_mark_eV": -5.9, "upper_mark_eV": -0.7}}, "shares_within_0.3_eV_of_the_valence_band_top_percent": {"Se 4p": 74, "Te 5p": 21, "Ga 4p": 3, "Te 5s": 1, "the rest": 2}, "shares_within_0.3_eV_of_the_conduction_band_bottom_percent": {"Ga 4s": 33, "Se 4p": 21, "Ga 4p": 19, "Te 5p": 11, "Te 5s": 2, "the rest": 15}, "shares_of_the_highest_filled_state_percent": {"Se 4p": 77, "Te 5p": 19, "Ga 4p": 2, "the rest": 2}, "shares_of_the_lowest_empty_state_percent": {"Ga 4s": 45, "Se 4p": 21, "Te 5p": 9, "Ga 4p": 7, "Te 5s": 4, "the rest": 14}}, "structure": {"cell": {"a": 12.105, "b": 6.784, "c": 7.594, "beta": 120.13}, "sites": [["Ga", "4a", 0, 0.0674, 0], ["Ga", "4a", 0.1502, 0.4066, 0.4841], ["Te", "4a", 0.3552, 0.3719, 0.1041], ["Se", "4a", 0.022, 0.4149, 0.1091], ["Se", "4a", 0.1988, 0.0887, 0.6223]], "relaxed_in": "r²SCAN+rVV10", "starting_structure": "a calculated one from the Open Quantum Materials Database"}, "ground_state": {"method": "r²SCAN+rVV10", "program": "our DFT code", "energy_above_hull_meV_per_atom": 29, "magnetic_order": "none"}, "notes_on_the_results": {"notes": ["Part of Ga 4p lies far down, among the s bands, which pull its lower mark down to −12.9 eV, and can pull its centre too, which comes out at −5.30 eV, so neither is given as a value.", "The remaining notes are on the crystal's structure and ground state.", "The crystal lies 29 meV per atom above another structure of this formula, one from the Materials Project in space group I4_1md."]}, "run_times": {"this_property": ["Our DFT code, r²SCAN+rVV10 single point with density of states (10 atoms, 100 k-points, 1,089-point k-mesh for the density of states): 73 s on 16 vCPUs (AMD EPYC)."]}}